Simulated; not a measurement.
{"formula": "BaSrZn2Bi4", "space_group": "I4mm", "property": "electric field gradients and quadrupole couplings", "method": {"name": "r²SCAN+rVV10", "program": "dft", "known_error": "In our tests on 74 crystals, 83 quadrupole couplings of various elements lay typically 10% from the measured ones, and within 25% four times in five, though small ones can be far off."}, "notes": ["The gradients are for atoms at rest. Vzz is the tensor's principal value of largest size. A coupling is the size of eQVzz/h, for the isotope's tabulated quadrupole moment Q (Stone, IAEA, INDC(NDS)-0833, 2021, and for Bi arXiv:2503.19488). A site's number counts its element's sites in the structure's order. The gradients are calculated with harder PAW data than usual, which can change the gradients at elements other than Bi by about a tenth.", "Spin–orbit coupling is left out, which can move the gradients at and beside Bi. In our tests it moved some heavy elements' by next to nothing, and Bi's in Bi₂Se₃ by over half."], "caution": "Some of these results are doubtful; see the notes after them.", "structure": {"cell": {"a": 4.571, "c": 23.283}, "sites": [["Ba", "2a", 0, 0, 0], ["Sr", "2a", 0, 0, 0.2386], ["Zn", "4b", 0, 0.5, 0.3655], ["Bi", "2a", 0, 0, 0.4375], ["Bi", "2a", 0, 0, 0.7922], ["Bi", "4b", 0, 0.5, 0.1231]], "relaxed_in": "r²SCAN+rVV10", "starting_structure": "a calculated one from the Open Quantum Materials Database"}, "values": {"sites": {"Ba": {"Vzz_1e21_V_per_m2": 0.57, "asymmetry": 0.0, "isotope": "137Ba", "quadrupole_coupling_size_MHz": 3.23, "highest_NQR_line_MHz": 1.61}, "Sr": {"Vzz_1e21_V_per_m2": 0.87, "asymmetry": 0.0, "isotope": "87Sr", "quadrupole_coupling_size_MHz": 6.44, "highest_NQR_line_MHz": 1.07}, "Zn": {"Vzz_1e21_V_per_m2": -1.39, "asymmetry": 0.07, "isotope": "67Zn", "quadrupole_coupling_size_MHz": 4.1, "highest_NQR_line_MHz": 1.23}, "Bi1": {"Vzz_1e21_V_per_m2": 2.81, "asymmetry": 0.0, "Vzz_axis": "along c", "isotope": "209Bi", "quadrupole_coupling_size_MHz": 28.7, "highest_NQR_line_MHz": 4.78}, "Bi2": {"Vzz_1e21_V_per_m2": 3.42, "asymmetry": 0.0, "Vzz_axis": "along c", "isotope": "209Bi", "quadrupole_coupling_size_MHz": 34.9, "highest_NQR_line_MHz": 5.82}, "Bi3": {"Vzz_1e21_V_per_m2": -105, "asymmetry": 0.25, "Vzz_axis": "along c", "isotope": "209Bi", "quadrupole_coupling_size_MHz": 1076, "highest_NQR_line_MHz": 178}}}, "ground_state": {"method": "r²SCAN+rVV10", "program": "dft", "energy_above_hull_meV_per_atom": 13, "magnetic_order": "none"}, "notes_on_the_results": {"notes": ["By Löwdin's projections, Bi1's p orbital along the axis of Vzz holds 1.42 electrons, and the two across it 1.38 each on average; Bi2's p orbital along the axis of Vzz holds 1.40 electrons, and the two across it 1.39 each on average; Bi3's p orbital along the axis of Vzz holds 1.44 electrons, and the two across it 0.96 each on average. These counts move charge from anions to cations, so they compare only between sites with like neighbours, and to about 0.03 electron. In our tests such counts followed large changes of a gradient, but not always those of about 10%.", "At Ba, Sr and Zn, a coarser mesh of k-points may change the gradient by up to a quarter, or by 0.04 × 10²¹ V/m² where it is small.", "The remaining notes are on the crystal's structure and ground state.", "The ground state's bands, in r²SCAN+rVV10, touch or overlap only slightly, and that functional can close a real gap.", "Spin–orbit coupling takes the ground state's density of states at the Fermi level from 0.15 to 0.18 per eV per atom."]}, "run_times": {"this_property": ["r²SCAN+rVV10 single point with electric field gradients, 2 runs (8 atoms, 800 eV cutoff): 54 s (800 k-points) and 88 s (1,944 k-points) on 16 vCPUs (AMD EPYC).", "r²SCAN+rVV10 single point (8 atoms, 512 k-points): 49 s on 4 vCPUs (AMD EPYC).", "Together these used 41 vCPU-minutes."]}}